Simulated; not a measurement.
{"formula": "SnVF2", "space_group": "C2/m", "property": "Mössbauer parameters", "of": {"nucleus": "119Sn"}, "method": {"name": "r²SCAN+rVV10", "program": "dft", "known_error": "In our tests its isomer shifts missed 27 measured ones by 0.12 mm/s on average, and its splittings were typically a quarter off, and too large for tin(II)."}, "notes": ["The parameters are for atoms at rest. Velocities are for the γ ray of 23.87 keV. They are calculated without the U, on the structure and in the magnetic order that r²SCAN+U+rVV10 gave. The splitting has the sign of eQVzz, for the excited level's tabulated quadrupole moment Q of −132 mb (Stone, IAEA, INDC(NDS)-0833, 2021).", "The hyperfine field rests on the calculated magnetic order, leaves out its orbital and dipolar parts, and isn't given as a value. At Sb in Pd₂MnSb it was 15% too large (Phys. Rev. C 13, OSTI 7362589).", "The isomer shift is against CaSnO₃ or SnO₂, from the density at the nucleus by a straight line that is fitted to the measured shifts of 27 sites. How well it ranks similar crystals hasn't been tested.", "Spin–orbit coupling is left out, which can move the gradients at and beside Sn. In our tests it moved some heavy elements' by next to nothing, and Bi's in Bi₂Se₃ by over half.", "The gradients are those of the magnetic state, whose order, uneven filling of the orbitals or slight distortion can give a site a gradient or an asymmetry that the structure's symmetry forbids.", "The remaining notes are on the crystal's structure and ground state.", "A non-collinear magnetic order, of which none was calculated, may be lower.", "r²SCAN+U+rVV10 can choose the wrong magnetic order, or give one to a crystal that really has none.", "With a U, an order of the d orbitals can distort a crystal far more than it really does."], "caution": "The crystal's structure or ground state is in some doubt; see the notes after the results.", "values": {"sites": {"Sn": {"isomer_shift_mm_per_s": 2.92, "quadrupole_splitting_mm_per_s": -0.55, "Vzz_1e21_V_per_m2": 6.56, "asymmetry": 0.25, "Vzz_axis": "at 89° to its shortest bond (to Sn)", "contact_hyperfine_field_T": null}}}, "structure": {"cell": {"a": 5.451, "b": 3.22, "c": 8.767, "beta": 102.74}, "sites": [["Sn", "2a", 0, 0, 0], ["V", "2d", 0, 0.5, 0.5], ["F", "4i", 0.2036, 0, 0.6148]], "relaxed_in": "r²SCAN+U+rVV10 (U = 1 eV on V)", "starting_structure": "a calculated one from the Alexandria database"}, "ground_state": {"method": "r²SCAN+U+rVV10", "program": "dft", "energy_above_hull_meV_per_atom": 268, "magnetic_order": "antiferromagnetic"}, "notes_on_the_results": {"notes": ["At Sn, a coarser mesh of k-points changes the quadrupole splitting by 0.12 mm/s.", "At Sn the calculation gives a contact hyperfine field of zero.", "By Löwdin's projections, Sn's valence shell holds 1.70 s and 2.26 p electrons, of which the p orbital along the axis of Vzz holds 0.76 electrons, and the two across it 0.75 each on average. These counts move charge from anions to cations, so they compare only between sites with like neighbours, and to about 0.03 electron. In our tests an imbalance of under 0.2 electron followed the gradient poorly. In a few test crystals an s electron was worth about +3.6 mm/s of shift, and a p electron −0.4.", "The remaining notes are on the crystal's structure and ground state.", "The crystal's relaxation began in space group R-3m with 4 atoms in the primitive cell, and didn't keep that symmetry.", "The electrons with a U may settle in several states, and this is the lowest that a search found in this cell.", "The crystal comes out as a metal with its U, which suits insulators: a U favours moments, and an order of charges or orbitals that would open a gap can be missed."]}, "run_times": {"this_property": ["r²SCAN+rVV10 single point (8 atoms, 60 k-points, spin-polarised): 33 s on 4 vCPUs (AMD EPYC).", "r²SCAN+rVV10 single point, 2 runs (8 atoms, 630 k-points, spin-polarised): 42 to 48 s each on 16 vCPUs (AMD EPYC).", "r²SCAN+rVV10 single point with electric field gradients, 2 runs (8 atoms, spin-polarised): 60 s (1,440 k-points) and 1.7 min (2,750 k-points) on 16 vCPUs (AMD EPYC).", "Together these used 70 vCPU-minutes."]}}